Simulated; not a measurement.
{"formula": "SrGaAlS4", "space_group": "P4/nbm", "property": "point defect", "of": {"defect": "S vacancy"}, "method": {"name": "DD-RSH-CAM supercell at one k-point, with the atoms held where r²SCAN left them after a search in PBEsol, and corrected for its size", "program": "VASP 6.6.1, with our DFT code for the band gap and the permittivities, and pydefect 0.10.1 for the correction", "known_error": "Seven anion vacancies' levels were 0.2 eV from measured ones on average."}, "notes": ["Charges from +2 to 0 were calculated, in a supercell of 56 atoms whose images lie 11.9 Å apart. There, at one mean-value k-point, away from Γ, VASP relaxed eight defect structures with PBEsol, and then, with r²SCAN, the best at each charge that the defect held. A relaxation stops, often at its first step in the second functional, once it is predicted to gain under 4 meV more in the first or 8 meV in the second, and that gain is counted. One that runs out of steps may have up to 50 meV left. The size correction (after Kumagai and Oba) uses a static permittivity of 7.9 to 9.5 by axis.", "Only the nearest neighbours are listed, so longer bonds may be left out.", "The remaining notes are on the crystal's structure and ground state.", "The gap in r²SCAN is typically 20 to 30% too narrow, by our tests."], "caution": "Some of these results are doubtful; see the notes after them.", "values": {"host_band_gap_eV": 4.66, "stable_charges": [2, 0], "further_charges_may_be_stable": true, "transition_levels": [{"charges": "+2/0", "above_valence_band_eV": 2.15, "below_conduction_band_eV": 2.51}]}, "structure": {"origin_choice": 2, "cell": {"a": 7.487, "c": 5.948}, "sites": [["Sr", "2a", 0.25, 0.25, 0], ["Ga", "2d", 0.75, 0.25, 0.5], ["Al", "2c", 0.75, 0.25, 0], ["S", "8m", 0.0873, 0.9127, 0.2445]], "relaxed_in": "r²SCAN", "starting_structure": "a calculated one, made by putting other elements into a structure from the Materials Project or the Crystallography Open Database and relaxing it with the learned potential PET-OMat"}, "ground_state": {"method": "r²SCAN", "program": "our DFT code", "energy_above_hull_meV_per_atom": 21, "magnetic_order": "none"}, "notes_on_the_results": {"notes": ["VASP then ran DD-RSH-CAM on three of the defect's structures and on the perfect cell, with the atoms held. Those are the states that were stable in r²SCAN or might become so, and the hybrid hasn't tested any other charge. The valence-band top is the perfect cell's highest level, moved by r²SCAN's step from its k-point to the true top, and the gap of 4.7 eV is DD-RSH-CAM's by our DFT code. DD-RSH-CAM's share of exact exchange falls from 100% at short range to 22% at long range, which is the inverse of the crystal's electronic permittivity, and is half way between at 0.4 Å.", "As the Fermi level rises through the gap, the defect's charge goes from +2 to 0. (+2/0) lies 2.15 eV above the valence-band top and 2.51 eV below the conduction-band bottom. It takes more than one electron at once (negative U), and there the charge +1 lies 0.11 eV higher. No negative state was found to be stable in the gap.", "Counting from the valence-band top, the study from r²SCAN's energies, in HSE06's gap of 3.7 eV, has (+2/0) at 1.56 eV. That puts (+2/0) 2.19 eV below HSE06's conduction-band bottom.", "At a charge of +2, one Ga atom nearby moves 1.2 Å away from the site, and then has 4 S at 2.21 to 2.62 Å. At a charge of 0, its nearest Al (at first 2.25 Å away) moves about 0.05 Å inwards, and its nearest Ga (at first 2.30 Å away) moves about 0.3 Å inwards.", "No run was made at a negative charge, since the search stops where PBEsol shows no level of the defect's own for more electrons, so such a state isn't ruled out."]}, "run_times": {"this_property": ["Our DFT code, r²SCAN DFPT permittivity and Born charges with their ground state (14 atoms, 36 k-points, further k-points of its own for the field's response): 14 s on 16 vCPUs (AMD EPYC).", "Our DFT code, RPA@r²SCAN dielectric matrix at one q-point with its ground state (14 atoms, 2 k-points, 1,391 empty bands, 150 eV screening cutoff): 35 s on 16 vCPUs (AMD EPYC).", "Our DFT code, DD-RSH-CAM single point (14 atoms, 16 k-points): 26 s on 16 vCPUs (AMD EPYC).", "Our DFT code, DD-RSH-CAM's screened stand-in single point with band energies (14 atoms, 16 k-points, bands at 2 k-points): 43 s on 16 vCPUs (AMD EPYC).", "Our DFT code, r²SCAN single point (14 atoms, 36 k-points): 10 s on 4 vCPUs (AMD EPYC).", "Our DFT code, HSE06 single point with band energies (14 atoms, 16 k-points, bands at 2 k-points): 41 s on 16 vCPUs (AMD EPYC).", "Our DFT code, r²SCAN single point with band energies (14 atoms, 54 k-points, bands at 4 k-points): 9 s on 4 vCPUs (AMD EPYC).", "Our DFT code, r²SCAN DFPT Γ-point phonons, permittivity and Born charges with their ground state (14 atoms, 36 k-points, further k-points of its own for the field's response): 23 s on 16 vCPUs (AMD EPYC).", "pydefect, finite-size charge corrections, 8 runs: 2 to 3 s each on 4 vCPUs, summing to 19 s.", "Its runs, timed or not, include those on the perfect crystal, and the semilocal search for the defect's structures."]}}